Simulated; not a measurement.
{"formula": "Ba2Nb2O7", "space_group": "Cmc2_1", "property": "Seebeck coefficient against doping and temperature", "of": {"carriers": "electrons"}, "method": {"name": "Boltzmann equation at a constant relaxation time, on r²SCAN's bands with spin–orbit coupling", "program": "The DFT code and BoltzTraP2 26.3.1", "known_error": "In our only tests with gaps over 1 eV in r²SCAN, on three oxides and TiCoSb, whose gaps reach 2.2 eV, it fell short of all 14 measured coefficients, typically by a third. Our checks add no k-points between the lines that a note describes, so a value can occasionally be off by several times what they show, above all where many bands cross near an edge, as in a supercell."}, "notes": ["Each mass is that of one parabolic band with as many electrons and the same conductivity or Seebeck coefficient.", "While one sign of carrier conducts, the coefficient depends on how the relaxation time changes with energy, and not on its length. The second set of values has scattering in proportion to the density of states, which in doped crystals missed measurements by more, nearly always falling short, and sometimes had the wrong sign.", "Doping only moves the Fermi level in the static crystal's bands, which is crude at 10²¹ per cm³. Phonon drag and polarons are left out, and whether the crystal can be so doped or so heated isn't calculated.", "The remaining notes are on the crystal's structure and ground state.", "In a wide-gap oxide of Ti, V, Nb, Ta, Mo or W, the gap in r²SCAN is typically 0 to 15% below the measured edge of absorption, by our tests."], "caution": "Some of these results are doubtful; see the notes after them.", "values": {"net_doping_per_cm3": [1e+18, 1e+19, 1e+20, 1e+21], "seebeck_coefficient_microvolt_per_K": {"300 K": [-565, -368, -182, -73], "600 K": [-670, -472, -280, -120], "900 K": [-728, -530, -334, -154]}, "seebeck_coefficient_with_scattering_by_density_of_states_microvolt_per_K": {"300 K": [-509, -313, -134, -19], "600 K": [-609, -411, -220, -90], "900 K": [-680, -482, -289, -137]}, "seebeck_coefficient_by_axis_microvolt_per_K": {"a": {"300 K": [-578, -381, -194, -80], "600 K": [-684, -486, -293, -128], "900 K": [-739, -541, -345, -160]}, "b": {"300 K": [-483, -285, -86, -48], "600 K": [-564, -366, -171, -31], "900 K": [-621, -423, -228, -62]}, "c": {"300 K": [-544, -347, -156, -2], "600 K": [-612, -413, -216, -27], "900 K": [-650, -452, -254, -60]}}, "conductivity_over_relaxation_time_1e18_per_ohm_m_s": {"300 K": [0.016, 0.16, 1.5, 11], "600 K": [0.013, 0.13, 1.3, 10], "900 K": [0.011, 0.11, 1.1, 9.8]}, "conductivity_over_relaxation_time_by_axis_1e18_per_ohm_m_s": {"a": {"300 K": [0.036, 0.36, 3.6, 30], "600 K": [0.032, 0.32, 3.2, 29], "900 K": [0.03, 0.3, 3.0, 28]}, "b": {"300 K": [0.0038, 0.036, 0.24, 0.4], "600 K": [0.0014, 0.014, 0.11, 0.34], "900 K": [0.00073, 0.0072, 0.064, 0.29]}, "c": {"300 K": [0.0086, 0.085, 0.76, 2.6], "600 K": [0.005, 0.05, 0.46, 2.1], "900 K": [0.0032, 0.031, 0.29, 1.6]}}, "fermi_level_above_the_conduction_band_bottom_eV": {"300 K": [-0.11, -0.05, 0.02, 0.16], "600 K": [-0.28, -0.16, -0.03, 0.14], "900 K": [-0.47, -0.29, -0.11, 0.11]}, "conductivity_mass_in_electron_masses": {"300 K": [1.7, 1.7, 1.9, 2.6], "600 K": [2.2, 2.2, 2.3, 2.7], "900 K": [2.5, 2.5, 2.6, 2.9]}, "seebeck_mass_in_electron_masses": {"300 K": [1.7, 1.7, 1.8, 2.5], "600 K": [2.0, 2.0, 2.0, 2.3], "900 K": [2.1, 2.1, 2.1, 2.1]}, "highest_power_factor_over_relaxation_time_1e10_W_per_m_K2_s": {"300 K": 5.9, "600 K": 15, "900 K": 23}, "doping_at_that_power_factor_per_cm3": {"300 K": 1e+21, "600 K": 8e+20, "900 K": 9e+20}, "seebeck_coefficient_at_that_power_factor_microvolt_per_K": {"300 K": -73, "600 K": -136, "900 K": -159}, "with_a_coefficient_of_at_least_100_microvolt_per_K": {"highest_power_factor_over_relaxation_time_1e10_W_per_m_K2_s": {"300 K": 5.2}, "doping_at_that_power_factor_per_cm3": {"300 K": 2e+20}, "seebeck_coefficient_at_that_power_factor_microvolt_per_K": {"300 K": -144}}, "gap_of_these_bands_eV": 3.27}, "structure": {"cell": {"a": 4.018, "b": 27.277, "c": 6.019}, "sites": [["Ba", "4a", 0, 0.0514, 0], ["Ba", "4a", 0, 0.2008, 0.4276], ["Nb", "4a", 0, 0.3364, 0.451], ["Nb", "4a", 0, 0.4389, 0.9934], ["O", "4a", 0, 0.0531, 0.5242], ["O", "4a", 0, 0.1527, 0.9833], ["O", "4a", 0, 0.2873, 0.6632], ["O", "4a", 0, 0.2968, 0.2116], ["O", "4a", 0, 0.3906, 0.7828], ["O", "4a", 0, 0.403, 0.2788], ["O", "4a", 0, 0.4941, 0.7899]], "relaxed_in": "r²SCAN", "starting_structure": "a guess, made by putting other elements into another crystal's structure, and relaxing or resizing it with learned potentials"}, "ground_state": {"method": "r²SCAN", "program": "dft", "energy_above_hull_meV_per_atom": 10, "magnetic_order": "none"}, "notes_on_the_results": {"notes": ["The bands have a gap of 3.27 eV, against a gap of 3.27 eV without spin–orbit coupling.", "The sums count the calculated bands' states within 1.2 eV of the band edges, with BoltzTraP2's limit on the Fermi function's argument (fd._FD_XMAX) set to 60. For the second set, our script finds the mean squared velocity at each energy in bins of 0.005 meV, on up to eight randomly shifted k-meshes.", "BoltzTraP2 interpolated the bands from 467 k-points that symmetry leaves distinct, and misses further points near the edges by about 1 meV. The crystal's lattice planes lie up to 13.6 Å apart, so each k-point near a band edge was put on a line of 16 across the zone, at right angles to those planes. As a check, the sums were repeated with lines of half as many, and with a Fourier series that is smoother from one line to the next, each time with other random shifts. That changes the given tables of Seebeck coefficients and conductivities by 3% or less, with a coefficient's size taken as at least 86 μV/K and at most 500.", "The values without an axis are for grains of all orientations side by side. It can conduct under 5% as well along b as it does at best, so the coefficient there is of little use.", "The highest power factor is sought among the dopings of 10¹⁷ to 10²¹ per cm³ that give the coefficient the carriers' own sign, and leave the Fermi level within 0.5 eV of the gap. At 300 K it is still rising at one of those limits. At 300 K its coefficient is under 100 μV/K in size, so the carriers' own conduction of heat would leave a poor thermoelectric."]}, "run_times": {"this_property": ["r²SCAN+SOC single point with band energies, 4 runs (22 atoms, 40 k-points): from 57 s (bands at 34 k-points) to 6.2 min (bands at 182 k-points) on 16 vCPUs, summing to 12 min.", "BoltzTraP2, band interpolation and Boltzmann transport, 3 runs (22 atoms, 42 bands): from 26 s (261 irreducible k-points) to 48 s (467 irreducible k-points) on 4 vCPUs (AMD EPYC), summing to 2.0 min.", "Together these used 3.3 vCPU-hours."]}}